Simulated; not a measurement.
{"formula": "BiSbTe2S", "space_group": "R3m", "property": "phonon spectrum", "method": {"name": "harmonic phonons by finite displacements in r²SCAN+rVV10", "program": "The DFT code for the forces and phonopy 4.13 for the interpolation, with our own scripts for the force constants and sums", "known_error": "In our tests of r²SCAN on insulators without moments, the highest optical frequency at Γ, without any longitudinal shift, was typically 1.3% from the measured one (91 crystals) and the entropy at 298 K 1.2% (62), with nine in ten within about 6 and 4%, but one soft polar mode was 30% too low."}, "notes": ["The force constants are from frozen waves at 4 distinct wavevectors, on a superlattice that is at least 8 Å across.", "The LO–TO splitting is from Born charges and ε∞ found by perturbation theory with r²SCAN.", "The optical frequencies at Γ are without the shift of the longitudinal modes.", "The sums over the modes are given whether or not the crystal survives to each temperature, and leave out anharmonicity and thermal expansion.", "An instability between the calculated wavevectors could be missed, as could a weak one to a uniform strain.", "The Debye temperature is that of a Debye spectrum with the same mean frequency, and can lie far from the usual one, which rests on the sound waves.", "The dispersion's lines are in the reciprocal axes of the conventional cell, and run from Γ up to the wave that doubles the primitive cell. A point with * is interpolated, which is least sure for the lowest branches, and can make a real mode imaginary. At ζ = 0 the longitudinal modes have their shift for that direction. On a superlattice under 10 Å across, a low mode with * can be off by half or more, as one was in our test of HfVGe. Here the interpolation may well make the lowest modes too soft.", "Wavevectors q are in the reciprocal axes of the conventional cell.", "The vibrations are calculated without spin–orbit coupling, which can shift them with such heavy atoms.", "The remaining notes are on the crystal's structure and ground state.", "The ground state's two gaps alone don't show whether spin–orbit coupling has inverted the bands.", "Without spin–orbit coupling, the gap in r²SCAN+rVV10 of a compound of Pb, Bi or Po can be far wider than the real one, as it is in PbTe and Bi₂Te₃.", "With spin–orbit coupling a gap in r²SCAN+rVV10 is usually too narrow, unless the bands are inverted, so it needn't be nearer the real one than the gap without."], "caution": "Some of these results are doubtful; see the notes after them.", "structure": {"cell": {"a": 4.206, "c": 30.29}, "sites": [["Bi", "3a", 0, 0, 0], ["Sb", "3a", 0, 0, 0.2211], ["Te", "3a", 0, 0, 0.3928], ["Te", "3a", 0, 0, 0.8311], ["S", "3a", 0, 0, 0.6092]], "relaxed_in": "r²SCAN+rVV10", "starting_structure": "a calculated one, made by putting other elements into a structure from the Materials Project or the Crystallography Open Database and relaxing it with the learned potential PET-OMat"}, "values": {"has_imaginary_modes": false, "highest_frequency_cm-1": 233, "optical_frequencies_at_gamma_cm-1": [38, 38, 66, 78, 78, 116, 116, 153, 166, 166, 178, 205], "highest_longitudinal_frequency_at_gamma_cm-1": 229, "frequencies_at_zone_boundary_cm-1": {"q = (0, 0, 3/2)": [15, 15, 25, 37, 37, 60, 91, 91, 113, 113, 155, 169, 169, 179, 233], "q = (1/2, 0, 1/2)": [44, 47, 54, 56, 67, 77, 81, 87, 109, 116, 128, 158, 159, 163, 174], "q = (0, 1/2, 1)": [46, 48, 54, 56, 68, 79, 84, 86, 105, 118, 132, 157, 160, 165, 176]}, "dispersion_cm-1": {"(ζ, 0, 0)": {"ζ = 0": [0, 0, 0, 38, 39, 66, 78, 115, 116, 133, 153, 166, 178, 205, 211], "ζ = 3/8*": [43, 46, 48, 52, 67, 84, 90, 101, 106, 118, 131, 152, 155, 169, 184], "ζ = 3/4*": [38, 41, 47, 48, 59, 76, 103, 105, 118, 127, 142, 155, 156, 186, 202], "ζ = 9/8*": [25, 28, 37, 40, 49, 59, 92, 113, 117, 127, 150, 163, 168, 202, 211], "ζ = 3/2": [46, 48, 54, 56, 68, 79, 84, 86, 105, 118, 132, 157, 160, 165, 176]}, "(ζ, ζ, 0)": {"ζ = 0": [0, 0, 0, 38, 39, 66, 78, 115, 116, 133, 153, 166, 178, 205, 211], "ζ = 1/6*": [36, 46, 47, 51, 62, 75, 102, 108, 119, 125, 138, 144, 153, 179, 195], "ζ = 1/4*": [40, 46, 52, 56, 69, 84, 103, 108, 113, 116, 131, 133, 149, 166, 169], "ζ = 1/3*": [40, 46, 51, 53, 75, 94, 108, 109, 114, 114, 125, 127, 145, 155, 163], "ζ = 1/2": [46, 48, 54, 56, 68, 79, 84, 86, 105, 118, 132, 157, 160, 165, 176]}, "(0, 0, ζ)": {"ζ = 0": [0, 0, 0, 38, 38, 66, 78, 78, 116, 116, 155, 166, 166, 178, 229], "ζ = 3/8*": [6, 6, 9, 38, 38, 66, 79, 79, 116, 116, 155, 166, 166, 178, 230], "ζ = 3/4*": [11, 11, 17, 38, 38, 63, 84, 84, 115, 115, 155, 167, 167, 179, 231], "ζ = 9/8*": [14, 14, 23, 37, 37, 61, 89, 89, 114, 114, 155, 168, 168, 179, 232], "ζ = 3/2": [15, 15, 25, 37, 37, 60, 91, 91, 113, 113, 155, 169, 169, 179, 233]}}, "density_of_states": {"bin_width_cm-1": 20, "percent_of_modes": [1, 4, 24, 8, 9, 18, 10, 13, 9, 4, 2, 0]}, "mean_frequency_cm-1": 104, "mean_frequency_by_element_cm-1": {"Bi": 74, "Sb": 92, "Te": 97, "S": 159}, "debye_temperature_of_the_mean_frequency_K": 199, "widest_gap_cm-1": 0, "zero_point_energy_meV_per_atom": 19.3, "vibrational_free_energy_meV_per_atom": {"50 K": 18, "100 K": 10, "200 K": -20, "298 K": -62, "600 K": -235, "1000 K": -524}, "vibrational_entropy_J_per_K_mol_atoms": {"50 K": 8.9, "100 K": 20.7, "200 K": 36.1, "298 K": 45.7, "600 K": 62.9, "1000 K": 75.6}, "isochoric_heat_capacity_J_per_K_mol_atoms": {"50 K": 13.1, "100 K": 20.3, "200 K": 23.6, "298 K": 24.3, "600 K": 24.8, "1000 K": 24.9}, "isochoric_specific_heat_at_298_K_J_per_g_K": 0.197, "mean_on_site_force_constant_N_per_m": {"Bi": 86, "Sb": 76, "Te": 81, "S": 50}, "rms_displacement_along_one_axis_at_298_K_Å": null, "rms_displacement_along_one_axis_at_0_K_Å": {"Bi": 0.038, "Sb": 0.045, "Te": 0.041, "S": 0.06}, "rms_displacement_by_axis_at_298_K_Å": null}, "ground_state": {"method": "r²SCAN+rVV10", "program": "dft", "energy_above_hull_meV_per_atom": 5, "magnetic_order": "none"}, "notes_on_the_results": {"notes": ["The zone's boundary is listed only where a wave doubles the cell. The softest mode there has 37% of its kinetic energy on Bi, 35% on Te and 24% on Sb, and moves the atoms mostly perpendicular to c.", "The spectrum has no gap wider than 6 cm⁻¹.", "In the interpolation, a few waves near zero frequency give 19% of the atoms' mass-weighted mean square displacement when warm. So the displacements at 298 K are unsettled and may be far off, and those at 0 K and the sums at 50 to 200 K are less sure than the rest.", "The displacements at 0 K are rough, since they rest on long waves that slide layers, chains or molecules past one another.", "The remaining notes are on the crystal's structure and ground state.", "The crystal's relaxation moved far from the starting structure."]}, "run_times": {"this_property": ["r²SCAN+rVV10 single point (5 atoms, 400 k-points): 12 s on 4 vCPUs (AMD EPYC).", "r²SCAN+rVV10 single point, 35 runs: from 11 s (5 atoms, 400 k-points) to 37 s (10 atoms, 200 k-points) on 16 vCPUs (AMD EPYC), summing to 12 min.", "r²SCAN DFPT permittivity and Born charges with their ground state (5 atoms, 338 k-points, further k-points of its own for the field's response): 49 s on 16 vCPUs (AMD EPYC).", "phonopy, phonon spectrum and thermal properties from given force constants (5 atoms): 2 s on 4 vCPUs (Intel Xeon).", "phonopy, phonon density of states from given force constants (5 atoms): 1 s on 4 vCPUs (Intel Xeon).", "phonopy, phonon dispersion from given force constants (5 atoms): 1 s on 4 vCPUs (Intel Xeon).", "Together these used 3.6 vCPU-hours."]}}